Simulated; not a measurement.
{"material": "amorphous SiO₂/largely crystalline HfO₂ with an oxide layer of 75% Po and 25% Dy", "family": "dipole layers between amorphous silica and largely crystalline hafnia", "design": {"dopant": "Dy", "codopant": "Po", "share": 75}, "added_cations_1e14_per_cm2": {"Dy": 1.81, "Po": 5.44}, "method": "Learned potentials made this structure. NEP89 quenched the two films, and PET-MAD relaxed them, and then, with every mass set to 25 u, melted the middle of the stack at 5000 K, held it at 3200 K for 4.5 ps, cooled it to 1400 K in 9 ps and then to 100 K, and relaxed it. r²SCAN in our DFT code at 500 eV (PAW, Γ point, dipole correction) then relaxed it for up to 12 steps, towards 0.12 eV/Å. Atoms tagged 0 stayed where the potentials put them, and those tagged 2 moved as one body. The undoped stacks' and crystalline oxides' values were calculated beforehand in our DFT code, with the same PAW files. A threshold shift is the vacuum step of a blank, which is the same stack with a layer of HfO₂, less this stack's. The learned potential is poor for open 4f shells, so it melted Y in place of Dy, and only the DFT relaxation tells the two apart. There Dy is trivalent, with its 4f electrons held in the core, so their levels are left out of the gap.", "check_against_measurements": "This method missed its check: for six elements, differences between mean shifts were 0.32 V off, where 0.25 was allowed and predicting no change gives 0.44. That supports a large change's direction, and not its size. The other quantities are unchecked. Measured with Dy alone, in other stacks: about −0.25 V from a 1 nm cap, of which an unknown share reached the interface (Van Elshocht et al., Journal of Vacuum Science and Technology B 27, 209, 2009). No measured shift was compared for Po.", "limits": "There is no silicon channel, gate metal or fixed charge, and the layer was put at the interface by hand. The potentials have no explicit long-range electrostatics. PET-MAD's energies favour large dipoles more than r²SCAN's do, so it probably exaggerates differences between layers. The slab's free faces can set its gap. The melt's height is fixed by an assumed volume for each oxide, which the added thickness mostly repeats.", "note": "This is one small glass. Its step scatters from glass to glass by 0.6 to 1.2 V, depending on the layer, so only the mean of many is a prediction. A state's shares are as our DFT code divides it among the atoms, and another division would give other shares.", "caution": "Some of these results are doubtful; see the notes after them.", "zero_of_the_shifts": "The blank only adds HfO₂ to HfO₂, which should shift nothing, yet its vacuum step lies 0.26 ± 0.05 V from that of the stack with no layer, for an unknown cause. So the zero of these shifts is unsure by about that much, and those from the blank were mostly more negative than the measured ones.", "threshold_shift_of_all_cells_V": {"mean": -0.756, "standard_error": 0.068, "cells": 127, "mean_from_the_stack_with_no_layer": -0.495}, "r2SCAN": {"vacuum_step_hafnia_less_silica_eV": -1.594, "slab_gap_eV": 3.401, "highest_filled_state_shares": {"Si": 0.01, "O": 0.92, "Hf": 0.02, "Dy": 0.01, "Po": 0.05}, "lowest_empty_state_shares": {"Si": 0.01, "O": 0.47, "Hf": 0.03, "Dy": 0.01, "Po": 0.48}, "threshold_shift_V": 0.353, "largest_force_left_eV_per_angstrom": 0.235, "dopants": {"Dy": {"effective_coordination_number": 4.71, "oxygen_bond_angstrom": 2.222, "share_of_its_oxygens_on_Si": 0.5, "share_of_its_oxygens_on_Hf": 0.3}, "Po": {"effective_coordination_number": 3.66, "oxygen_bond_angstrom": 2.082, "share_of_its_oxygens_on_Si": 0.52, "share_of_its_oxygens_on_Hf": 0.33}}, "Si_O_Si_bridges": 40, "oxygens_on_one_Si": 16, "O_O_bonds": 0}, "structure_from_the_learned_potentials": {"cell_angstrom": [10.5, 10.5, 30.0], "elements": "Si Si O O O O Si Si O Si Si Si O O Si O O O O O Si Si Si O Si Si O O Si Si O Si O O O O O Si Si O O O O O O O O O O O Si O Si O O O Si O O O Si O O O O O O O O Si Si O O O O O Hf Hf Hf O O O Hf O O O O O Hf O Hf O Hf O O O O Hf O O Hf O Hf Hf Hf O O Hf Hf O Hf O O O O O Hf O O O O O Hf Hf Hf O Hf O Hf O O O O O O Hf O O O O O Hf O Hf Dy O Po Dy Po Po O O O Po O O Po O O O O O O O O Po O", "tags": "11101110100010000010101010011111000100001110011001001010010111100110010111211111121212222121212112221222111211222212111221212112221111222222112111111111111111111111111", "positions_angstrom": [[10.352, 9.655, 13.712], [8.158, 1.008, 9.359], [2.194, 5.902, 9.858], [2.651, 1.291, 7.391], [7.728, 7.368, 15.052], [5.942, 4.452, 18.866], [7.162, 7.626, 16.517], [8.625, 1.405, 6.282], [4.831, 5.646, 12.824], [2.862, 2.906, 7.322], [1.826, 6.92, 8.675], [10.411, 3.842, 6.232], [3.254, 4.007, 18.785], [6.499, 3.457, 7.555], [7.624, 4.631, 7.599], [4.256, 3.054, 6.4], [7.015, 5.874, 6.775], [8.949, 10.359, 5.859], [0.496, 4.177, 14.896], [7.37, 8.236, 5.734], [0.279, 0.703, 11.095], [3.783, 0.12, 7.429], [2.457, 4.311, 10.024], [3.461, 9.398, 6.398], [8.56, 7.269, 13.7], [7.291, 8.768, 8.94], [8.755, 1.414, 7.925], [5.477, 8.546, 12.85], [0.671, 5.402, 13.864], [7.62, 3.888, 10.405], [7.908, 2.5, 16.776], [6.32, 2.45, 16.301], [2.096, 7.242, 5.528], [6.136, 8.044, 8.05], [7.091, 1.838, 5.796], [8.815, 5.871, 20.839], [9.135, 4.276, 7.145], [0.604, 6.722, 6.016], [6.324, 7.329, 6.586], [3.176, 3.6, 8.78], [0.23, 2.128, 11.878], [0.392, 10.15, 12.289], [7.452, 2.314, 10.023], [7.843, 4.937, 9.163], [9.776, 2.42, 5.65], [7.496, 8.107, 10.373], [1.517, 8.419, 9.234], [1.421, 3.504, 6.815], [3.222, 7.095, 7.851], [9.842, 6.332, 13.997], [3.409, 7.758, 6.373], [8.639, 8.682, 7.981], [4.852, 4.206, 12.102], [4.869, 7.239, 5.864], [3.103, 8.958, 11.23], [10.0, 7.893, 5.751], [8.78, 8.806, 6.332], [1.56, 0.4, 10.142], [7.026, 10.352, 9.188], [3.852, 0.164, 13.796], [0.047, 3.664, 11.433], [5.712, 2.02, 17.741], [0.942, 3.726, 10.083], [5.224, 0.85, 7.204], [3.758, 9.966, 8.89], [8.972, 4.02, 11.296], [3.478, 4.03, 11.24], [0.204, 5.249, 5.395], [0.657, 6.54, 7.633], [2.5, 9.563, 9.893], [5.748, 2.313, 6.683], [9.386, 0.531, 10.286], [6.158, 1.225, 15.185], [3.434, 8.536, 18.196], [7.778, 2.405, 24.599], [8.549, 4.215, 18.841], [7.399, 5.961, 19.37], [4.622, 4.19, 20.395], [4.652, 7.745, 20.508], [5.512, 7.762, 16.413], [9.968, 0.352, 14.747], [2.528, 5.909, 24.593], [10.06, 7.62, 20.484], [10.219, 2.408, 24.542], [1.084, 9.74, 17.074], [7.78, 5.903, 24.594], [2.521, 9.408, 24.597], [10.173, 7.66, 22.586], [8.924, 7.657, 24.172], [2.881, 6.131, 17.112], [6.337, 9.404, 23.072], [0.79, 2.362, 20.997], [8.925, 0.654, 24.174], [0.753, 3.978, 19.07], [7.45, 4.151, 22.783], [3.554, 6.087, 20.157], [1.08, 7.655, 19.04], [3.671, 0.656, 24.172], [4.924, 0.655, 22.588], [7.453, 0.652, 22.786], [2.044, 2.394, 19.366], [4.924, 7.654, 22.585], [3.672, 7.658, 24.169], [3.674, 4.157, 24.174], [9.718, 0.698, 20.563], [6.078, 9.46, 20.989], [8.809, 9.385, 20.741], [1.088, 5.91, 23.066], [7.385, 9.259, 19.25], [6.021, 5.846, 20.997], [6.338, 5.904, 23.071], [7.452, 7.656, 22.784], [4.924, 4.155, 22.589], [10.175, 0.656, 22.586], [0.792, 9.445, 20.915], [10.22, 5.909, 24.539], [1.863, 5.68, 18.879], [0.305, 2.417, 16.917], [1.088, 8.772, 14.231], [2.202, 7.66, 22.778], [2.203, 0.659, 22.781], [3.138, 0.738, 18.832], [6.337, 2.402, 23.072], [7.308, 2.537, 18.978], [1.085, 9.409, 23.067], [0.529, 0.76, 19.014], [4.636, 0.593, 20.37], [10.216, 9.409, 24.542], [1.088, 2.408, 23.069], [2.526, 2.408, 24.598], [8.715, 2.47, 20.676], [8.652, 7.587, 19.044], [5.689, 3.832, 15.797], [6.009, 2.347, 20.626], [4.962, 9.404, 24.54], [8.925, 4.153, 24.17], [4.968, 2.404, 24.546], [4.97, 5.908, 24.545], [7.773, 9.405, 24.605], [2.202, 4.158, 22.783], [7.645, 9.027, 17.148], [9.884, 4.146, 20.53], [10.174, 4.154, 22.584], [1.888, 9.57, 19.156], [3.225, 8.54, 13.269], [4.947, 2.869, 13.026], [9.959, 0.51, 16.836], [5.005, 5.402, 17.016], [9.72, 4.191, 16.537], [6.012, 7.128, 11.56], [3.504, 2.402, 20.755], [3.282, 8.458, 15.502], [6.226, 4.276, 11.152], [1.579, 7.526, 16.061], [3.455, 9.397, 20.647], [8.21, 0.672, 18.991], [5.556, 0.918, 13.263], [6.059, 7.563, 19.126], [0.841, 5.857, 20.875], [1.961, 6.338, 14.254], [7.234, 6.156, 17.232], [0.284, 5.715, 17.343], [0.756, 4.76, 12.391], [7.685, 6.55, 12.554], [9.03, 8.775, 13.367], [4.564, 9.573, 16.912], [5.562, 10.166, 18.743]]}, "structure_after_r2SCAN": {"cell_angstrom": [10.5, 10.5, 30.0], "elements": "Si Si O O O O Si Si O Si Si Si O O Si O O O O O Si Si Si O Si Si O O Si Si O Si O O O O O Si Si O O O O O O O O O O O Si O Si O O O Si O O O Si O O O O O O O O Si Si O O O O O Hf Hf Hf O O O Hf O O O O O Hf O Hf O Hf O O O O Hf O O Hf O Hf Hf Hf O O Hf Hf O Hf O O O O O Hf O O O O O Hf Hf Hf O Hf O Hf O O O O O O Hf O O O O O Hf O Hf Dy O Po Dy Po Po O O O Po O O Po O O O O O O O O Po O", "tags": "11101110100010000010101010011111000100001110011001001010010111100110010111211111121212222121212112221222111211222212111221212112221111222222112111111111111111111111111", "positions_angstrom": [[10.377, 9.383, 13.884], [8.189, 0.974, 9.363], [2.144, 5.852, 9.834], [2.651, 1.291, 7.391], [7.674, 6.934, 15.301], [5.731, 3.952, 19.127], [7.123, 7.127, 16.782], [8.625, 1.405, 6.282], [4.909, 5.654, 12.867], [2.862, 2.906, 7.322], [1.826, 6.92, 8.675], [10.411, 3.842, 6.232], [3.009, 3.49, 19.11], [6.499, 3.457, 7.555], [7.624, 4.631, 7.599], [4.256, 3.054, 6.4], [7.015, 5.874, 6.775], [8.949, 10.359, 5.859], [-0.175, 3.768, 15.072], [7.37, 8.236, 5.734], [0.216, 0.497, 11.188], [3.783, 0.12, 7.429], [2.506, 4.289, 10.068], [3.461, 9.398, 6.398], [8.488, 7.067, 13.926], [7.291, 8.768, 8.94], [8.755, 1.414, 7.925], [5.47, 8.709, 13.068], [0.418, 4.988, 14.171], [7.687, 3.89, 10.415], [7.903, 2.074, 17.011], [6.341, 2.032, 16.45], [2.096, 7.242, 5.528], [6.136, 8.044, 8.05], [7.091, 1.838, 5.796], [8.643, 5.367, 21.166], [9.135, 4.276, 7.145], [0.604, 6.722, 6.016], [6.324, 7.329, 6.586], [3.176, 3.6, 8.78], [0.084, 1.925, 11.941], [0.227, 9.93, 12.398], [7.554, 2.298, 10.063], [7.843, 4.937, 9.163], [9.776, 2.42, 5.65], [7.402, 8.1, 10.385], [1.545, 8.395, 9.29], [1.421, 3.504, 6.815], [3.222, 7.095, 7.851], [9.778, 6.124, 14.064], [3.409, 7.758, 6.373], [8.639, 8.682, 7.981], [4.956, 4.225, 12.124], [4.869, 7.239, 5.864], [3.271, 8.85, 11.236], [10.0, 7.893, 5.751], [8.78, 8.806, 6.332], [1.6, 0.266, 10.362], [7.026, 10.352, 9.188], [3.738, 0.36, 13.848], [0.065, 3.49, 11.558], [5.664, 1.486, 17.825], [1.058, 3.598, 10.288], [5.224, 0.85, 7.204], [3.758, 9.966, 8.89], [9.051, 4.014, 11.292], [3.592, 4.075, 11.237], [0.204, 5.249, 5.395], [0.657, 6.54, 7.633], [2.573, 9.492, 9.951], [5.748, 2.313, 6.683], [9.406, 0.361, 10.242], [6.221, 0.923, 15.211], [3.168, 8.215, 18.118], [7.595, 1.872, 24.898], [8.304, 3.698, 19.22], [7.242, 5.444, 19.686], [4.423, 3.656, 20.667], [4.525, 7.176, 20.841], [5.466, 7.252, 16.71], [10.17, 0.093, 14.961], [2.345, 5.377, 24.891], [9.919, 7.116, 20.782], [10.036, 1.875, 24.841], [0.902, 9.289, 17.313], [7.597, 5.371, 24.893], [2.338, 8.876, 24.895], [9.99, 7.128, 22.884], [8.741, 7.124, 24.47], [2.933, 5.716, 17.446], [6.154, 8.872, 23.37], [0.603, 1.904, 21.272], [8.742, 0.121, 24.473], [0.454, 3.5, 19.225], [7.267, 3.619, 23.081], [3.393, 5.567, 20.439], [0.957, 7.159, 19.333], [3.488, 0.123, 24.471], [4.74, 0.122, 22.886], [7.27, 0.12, 23.084], [1.829, 1.888, 19.642], [4.741, 7.121, 22.884], [3.488, 7.125, 24.468], [3.491, 3.624, 24.472], [9.538, 0.169, 20.855], [5.885, 8.933, 21.269], [8.622, 8.866, 21.044], [0.905, 5.377, 23.364], [7.22, 8.747, 19.539], [5.848, 5.313, 21.29], [6.155, 5.371, 23.369], [7.268, 7.124, 23.082], [4.74, 3.623, 22.888], [9.992, 0.123, 22.885], [0.619, 8.942, 21.186], [10.037, 5.376, 24.838], [1.716, 5.201, 19.133], [0.456, 1.87, 17.141], [1.126, 8.455, 14.276], [2.018, 7.128, 23.076], [2.02, 0.127, 23.079], [2.949, 0.261, 19.156], [6.154, 1.869, 23.371], [7.126, 1.99, 19.225], [0.902, 8.877, 23.365], [0.339, 0.257, 19.307], [4.43, 0.049, 20.648], [10.032, 8.877, 24.84], [0.905, 1.876, 23.367], [2.343, 1.876, 24.896], [8.524, 1.931, 20.98], [8.502, 7.066, 19.362], [5.705, 3.424, 15.995], [5.802, 1.792, 20.815], [4.779, 8.872, 24.838], [8.742, 3.621, 24.468], [4.785, 1.872, 24.844], [4.787, 5.376, 24.844], [7.59, 8.873, 24.903], [2.019, 3.626, 23.081], [7.546, 8.531, 17.451], [9.68, 3.624, 20.839], [9.991, 3.622, 22.882], [1.699, 9.086, 19.356], [3.15, 8.837, 13.376], [5.066, 2.882, 13.057], [9.914, 0.089, 16.989], [4.997, 4.938, 17.26], [9.793, 3.67, 17.034], [5.938, 7.275, 11.737], [3.312, 1.884, 21.049], [3.403, 8.038, 15.476], [6.311, 4.284, 11.173], [1.772, 7.068, 16.265], [3.291, 8.786, 20.781], [8.044, 0.15, 19.264], [5.518, 0.904, 13.311], [5.883, 7.039, 19.4], [0.675, 5.307, 21.13], [1.78, 5.652, 14.751], [7.209, 5.666, 17.514], [0.426, 5.33, 17.441], [0.736, 4.387, 12.713], [7.59, 6.619, 12.672], [8.966, 8.6, 13.794], [4.586, 9.082, 17.06], [5.389, 9.666, 18.981]]}, "notes_on_the_results": {"known_limit": "Where our DFT code holds a lanthanide's 4f shell in the core, it uses pslibrary's PAW files with an added f projector. That projector was set by agreement with VASP, so a repeat in VASP isn't wholly independent. "}, "run_times": ["melt and quench of 2 cells with the learned potential PET-MAD, 64 runs (167 atoms): 2,096 to 4,806 s each on 4 vCPUs (AMD EPYC, Intel Xeon).", "r²SCAN relaxation in our DFT code, 128 runs (167 atoms): 538 to 2,374 s each on 16 vCPUs (AMD EPYC, Intel Xeon).", "HSE06 single point in our DFT code, 4 runs (167 atoms): 766 to 1,958 s each on 16 vCPUs (AMD EPYC, Intel Xeon)."]}